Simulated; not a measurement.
{"formula": "Mg2CuAu8", "space_group": "Immm", "property": "Bader charges", "method": {"name": "r²SCAN, with Bader's analysis of the density", "program": "our DFT code", "known_error": "In our tests on over 100 crystals, our DFT code's and VASP's mean charges of an element differed by 0.01 e in the median, and by about 0.3 e at most, in perchlorates, where our DFT code's match a calculation with all the electrons."}, "notes": ["Sites are numbered by element in the order of the structure's list, and are given only where an element's atoms differ by 0.05 e or more.", "A Bader charge is not an oxidation state: in a salt it's usually smaller, and in an alloy it also counts how the atoms share the space.", "Our own script averages the atoms' charges, and gives any maximum of the density on a bond between two like atoms of a non-metal or metalloid to those atoms.", "Electrons between the atoms, as in an electride, count as an atom's unless the density has a maximum there.", "The values leave out spin–orbit coupling."], "values": {"mean_charges_e": {"Mg": 1.65, "Cu": 0.38, "Au": -0.46}, "charges_of_unlike_sites_e": {"Au1": -0.32, "Au2": -0.42, "Au3": -0.55}, "mean_basin_volumes_Å3": {"Mg": 5.5, "Cu": 10.9, "Au": 21.1}}, "structure": {"cell": {"a": 4.535, "b": 6.223, "c": 13.541}, "sites": [["Mg", "4i", 0, 0, 0.3081], ["Cu", "2a", 0, 0, 0], ["Au", "4h", 0, 0.2375, 0.5], ["Au", "4j", 0.5, 0, 0.1781], ["Au", "8l", 0, 0.2755, 0.1362]], "relaxed_in": "r²SCAN", "starting_structure": "a calculated one from the Alexandria database"}, "ground_state": {"method": "r²SCAN", "program": "our DFT code", "energy_above_hull_meV_per_atom": 51, "magnetic_order": "none"}, "run_times": {"this_property": ["Our DFT code, r²SCAN single point with Bader charges (11 atoms, 480 k-points): 83 s on 4 vCPUs (Intel Xeon)."]}}